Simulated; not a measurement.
{"formula": "HgC4N2H4Br2", "space_group": "Imma", "property": "orbital make-up of the electronic states", "method": {"name": "r²SCAN+rVV10, with Löwdin's projections of the states", "program": "our DFT code", "known_error": "In our tests on 61 crystals, our DFT code and VASP agreed within 0.05 eV on a centre and 1 point on a share nine times in ten, but another choice of orbitals often changes a share by 10 to 60% of itself, and typically moves a centre by 0.1 eV, or by 0.3 for an early metal's d and 0.7 for a metal's p."}, "notes": ["Our DFT code projects the states on free atoms' orbitals, made orthogonal by Löwdin's method, and our own script averages over energy, so counts and shares are approximate.", "A shell's centre is the mean energy of the middle 80% of its filled states, over all its element's atoms, and its marks are the means around their 10% and 90% points. Its count includes its share of the bonds, so a formally empty shell has one too.", "What a shell has below the lowest energy that is counted, as in the 2s bands of N, O and F, is left out, so its count can be short.", "Energies are from the valence-band top, and states are counted down to −12 eV, or −17 for Hg 5d. A shell may have gaps between its marks, so its centre is a mean and needn't be a level. Weight in a distant band can pull a mark far out, and the centre too.", "The shares of the highest filled and the lowest empty state are means over any states that are degenerate with them. Those within 0.3 eV can differ, since a flatter band nearby can outweigh that state.", "The rest of the states lies in shells that aren't named, such as most elements' outer s, or in no orbital, as between the atoms. Most metals' empty p shells aren't projected on, so their neighbours' counts and shares take in part of that weight.", "These states are calculated without spin–orbit coupling, which would split Br 4p and Hg 5d.", "The remaining notes are on the crystal's structure and ground state.", "Another structure of this formula may hold other molecules, as an isomer does, and then isn't a form of the same compound.", "The gap in r²SCAN+rVV10 is typically 20 to 30% too narrow, by our tests."], "caution": "The crystal's structure or ground state is in some doubt; see the notes after the results.", "structure": {"cell": {"a": 7.326, "b": 7.582, "c": 13.137}, "sites": [["Hg", "4c", 0.25, 0.25, 0.25], ["C", "8i", 0.094, 0.25, 0.5934], ["C", "8i", 0.182, 0.25, 0.4995], ["N", "8i", 0.0898, 0.25, 0.4125], ["H", "8i", 0.1707, 0.25, 0.0078], ["H", "8i", 0.1723, 0.25, 0.6632], ["Br", "8h", 0, 0.0015, 0.1734]], "relaxed_in": "r²SCAN+rVV10", "starting_structure": "a measured one from the Crystallography Open Database"}, "values": {"filled_shells": {"Hg 5d": {"electrons_per_atom": 10.0, "centre_eV": -5.61, "lower_mark_eV": -6.3, "upper_mark_eV": -4.1}, "C 2p": {"electrons_per_atom": 2.5, "centre_eV": -5.42, "lower_mark_eV": -8.6, "upper_mark_eV": -2.7}, "N 2p": {"electrons_per_atom": 2.9, "centre_eV": -4.84, "lower_mark_eV": -8.2, "upper_mark_eV": -1.5}, "H 1s": {"electrons_per_atom": 0.6, "centre_eV": -6.35, "lower_mark_eV": -8.8, "upper_mark_eV": -3.8}, "Br 4p": {"electrons_per_atom": 5.6, "centre_eV": -1.48, "lower_mark_eV": -3.6, "upper_mark_eV": -0.5}}, "shares_within_0.3_eV_of_the_valence_band_top_percent": {"Br 4p": 89, "Hg 5d": 9, "N 2p": 1, "C 2p": 1, "the rest": 1}, "shares_within_0.3_eV_of_the_conduction_band_bottom_percent": {"C 2p": 48, "N 2p": 44, "Br 4p": 2, "the rest": 6}, "shares_of_the_highest_filled_state_percent": {"Br 4p": 91, "Hg 5d": 9}, "shares_of_the_lowest_empty_state_percent": {"C 2p": 51, "N 2p": 43, "the rest": 5}}, "ground_state": {"method": "r²SCAN+rVV10", "program": "our DFT code", "energy_above_hull_meV_per_atom": 300, "magnetic_order": "none"}, "notes_on_the_results": {"notes": ["The remaining notes are on the crystal's structure and ground state.", "Its volume ends 6% smaller than in the measured structure from which it began. The calculation leaves out thermal and zero-point expansion.", "The crystal's relaxation began in space group C2/c with 26 atoms in the primitive cell, and ended within 0.03 Å of the higher symmetry of space group Imma.", "Another structure of this formula, in space group C2/m, lies 50 meV per atom below the crystal."]}, "run_times": {"this_property": ["Our DFT code, r²SCAN+rVV10 single point with density of states (26 atoms, 4×4×4 k-mesh, 9×9×9 k-mesh for the density of states): 46 s on 16 vCPUs (AMD EPYC)."]}}